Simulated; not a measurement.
{"formula": "CaRh2Si2", "space_group": "I4/mmm", "property": "surface energy and work function", "of": {"face": "(0 0 1)", "termination": "half a plane of Ca, with Si at 1.28 Å beneath it as cut"}, "method": {"name": "r²SCAN on a slab", "program": "dft", "known_error": "In our r²SCAN tests, work functions were 0.2 eV too low on average and up to 0.7 (37 faces of 16 crystals), and five elements' mean surface energies within 21% of measurement; compounds' are untested."}, "notes": ["The surface stress is rough: in our test on one face of a metal, it went from 0.8 to 1.9 N/m with the mesh and the thickness.", "The cut leaves half of one plane on each side, and a face that ends in a whole plane can have very different values.", "The cut breaks 24.1 Ca–Rh (3.23 Å), 24.1 Ca–Si (3.15 Å) and 6.0 Si–Si (2.55 Å) bonds per nm², for the two new faces together.", "The slab is bare and stoichiometric. A learned potential (PET-OMat) chose its cut and starting positions, from which r²SCAN relaxed it. A reconstruction may have been missed, and no other thickness was tried."], "structure": {"cell": {"a": 4.072, "c": 10.013}, "sites": [["Ca", "2a", 0, 0, 0], ["Rh", "4d", 0, 0.5, 0.25], ["Si", "4e", 0, 0, 0.3726]], "relaxed_in": "r²SCAN", "starting_structure": "a calculated one from the Materials Project", "slab": {"atoms": 30, "thickness_A": 15.0, "surface_cell": {"a": 4.07, "b": 8.14, "gamma": 90.0}}}, "values": {"surface_energy_J_per_m2": 1.34, "work_function_eV": 2.42, "tensile_surface_stress_averaged_over_directions_N_per_m": 0.3, "outer_atoms_move_out_from_slab_middle_A": {"Ca": -0.24}}, "ground_state": {"method": "r²SCAN", "program": "dft", "energy_above_hull_meV_per_atom": 0, "magnetic_order": "none"}, "notes_on_the_results": {"notes": ["Another cut of this face gives 1.3 J/m², as the mean of its two sides."]}, "run_times": {"this_property": ["The learned potential PET-OMat, first guess at the structure, which DFT may not use (5 atoms): 10 s on 4 vCPUs (Intel Xeon).", "The learned potential PET-OMat, screening and relaxations of candidate slabs, 3 runs (at most 112 atoms): from 35 s (1 face) to 94 s (13 faces) on 16 vCPUs, summing to 2.8 min.", "r²SCAN relaxation in a fixed cell, 5 runs (cell with vacuum): from 14 s (15 atoms, 81 k-points, 5 steps) to 54 s (30 atoms, 45 k-points, 4 steps) on 16 vCPUs (AMD EPYC), summing to 3.0 min.", "r²SCAN single point, 5 runs: from 29 s (5 atoms, 2,548 k-points) to 1.7 min (10 atoms, 1,274 k-points) on 4 vCPUs, summing to 4.5 min.", "r²SCAN single point, 5 runs: from 34 s (10 atoms, 1,260 k-points) to 72 s (40 atoms, 70 k-points, cell with vacuum) on 16 vCPUs (AMD EPYC), summing to 4.2 min.", "Together these used 3.0 vCPU-hours.", "These runs were for 5 cuts of its faces together."]}}